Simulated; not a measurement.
{"formula": "TlFeBr3", "space_group": "Pnma", "property": "electric field gradients and quadrupole couplings", "method": {"name": "r²SCAN+U+rVV10 (U = 2.5 eV on Fe)", "program": "dft", "known_error": "In our tests on 74 crystals, none a known magnet or with a U, 83 quadrupole couplings lay typically 10% from the measured ones, but small ones can be far off, and in four salts with nearly degenerate d orbitals Fe's Mössbauer splittings were mostly 1.6 to 3 times too large."}, "notes": ["The gradients are for atoms at rest. Vzz is the tensor's principal value of largest size. A coupling is the size of eQVzz/h, for the isotope's tabulated quadrupole moment Q (Stone, IAEA, INDC(NDS)-0833, 2021). A site's number counts its element's sites in the structure's order.", "Spin–orbit coupling is left out, which can move the gradients at and beside Tl. In our tests it moved some heavy elements' by next to nothing, and Bi's in Bi₂Se₃ by over half.", "We haven't compared a gradient at Tl with measurement, so the known error doesn't cover it.", "The gradients are those of the magnetic state, whose order, uneven filling of the orbitals or slight distortion can give a site a gradient or an asymmetry that the structure's symmetry forbids. Where it makes a site's atoms differ, the largest is given. An NQR line leaves out the hyperfine field of that order, which would split it.", "The remaining notes are on the crystal's structure and ground state.", "In our tests on five chlorides and bromides, the gap in r²SCAN with a U was up to 1.5 eV too narrow.", "With spin–orbit coupling a gap in r²SCAN+U+rVV10 is usually too narrow, so it needn't be nearer the real one than the gap without.", "r²SCAN+U+rVV10 can choose the wrong magnetic order, or give one to a crystal that really has none."], "caution": "Some of these results are doubtful; see the notes after them.", "values": {"sites": {"Tl": {"Vzz_1e21_V_per_m2": -3.68, "asymmetry": 0.18}, "Fe": {"Vzz_1e21_V_per_m2": 17.4, "asymmetry": 0.08}, "Br1": {"Vzz_1e21_V_per_m2": -10.8, "asymmetry": 0.98, "isotope": "79Br", "quadrupole_coupling_size_MHz": 80.9, "highest_NQR_line_MHz": 46.5}, "Br2": {"Vzz_1e21_V_per_m2": -11.9, "asymmetry": 0.62, "Vzz_axis": "at 80° to its shortest bond (to Fe)", "isotope": "79Br", "quadrupole_coupling_size_MHz": 88.7, "highest_NQR_line_MHz": 47.1}, "Br3": {"Vzz_1e21_V_per_m2": -5.88, "asymmetry": 0.95, "Vzz_axis": "at 85° to its shortest bond (to Fe)", "isotope": "79Br", "quadrupole_coupling_size_MHz": 43.9, "highest_NQR_line_MHz": 25.0}}}, "structure": {"cell": {"a": 9.253, "b": 3.98, "c": 14.958}, "sites": [["Tl", "4c", 0.0574, 0.25, 0.1717], ["Fe", "4c", 0.3398, 0.25, 0.9464], ["Br", "4c", 0.2252, 0.25, 0.7929], ["Br", "4c", 0.3256, 0.25, 0.5041], ["Br", "4c", 0.4743, 0.25, 0.1015]], "relaxed_in": "r²SCAN+U+rVV10 (U = 2.5 eV on Fe)", "starting_structure": "a calculated one from the Materials Project"}, "ground_state": {"method": "r²SCAN+U+rVV10", "program": "dft", "energy_above_hull_meV_per_atom": 0, "magnetic_order": "antiferromagnetic"}, "notes_on_the_results": {"notes": ["By Löwdin's projections, Br1's p orbital along the axis of Vzz holds 1.85 electrons, and the two across it 1.79 each on average; Br2's p orbital along the axis of Vzz holds 1.88 electrons, and the two across it 1.81 each on average; Br3's p orbital along the axis of Vzz holds 1.87 electrons, and the two across it 1.83 each on average. These counts move charge from anions to cations, so they compare only between sites with like neighbours, and to about 0.03 electron. In our tests an imbalance of under 0.2 electron followed the gradient poorly.", "Where the asymmetry is near 1, Vzz's sign and axis say little.", "The remaining notes are on the crystal's structure and ground state.", "The electrons with a U may settle in several states, and this is the lowest that a search found in this cell."]}, "run_times": {"this_property": ["r²SCAN+U+rVV10 single point with electric field gradients (20 atoms, 72 k-points, spin-polarised): 45 s on 16 vCPUs (AMD EPYC).", "r²SCAN+U+rVV10 single point (20 atoms, 72 k-points, spin-polarised): 48 s on 16 vCPUs (AMD EPYC).", "Together these used 25 vCPU-minutes."]}}